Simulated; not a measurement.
{"material": "amorphous SiO₂/largely crystalline HfO₂ with an oxide layer of 50% Ac and 50% Ce, at 3.6×10¹⁴ cations/cm²", "family": "thinner and thicker dipole layers between amorphous silica and largely crystalline hafnia", "design": {"dopant": "Ce", "codopant": "Ac", "share": 50, "cations": 4}, "added_cations_1e14_per_cm2": {"Ac": 1.81, "Ce": 1.81}, "method": "Learned potentials made this structure. NEP89 quenched the two films, and PET-MAD relaxed them, and then, with every mass set to 25 u, melted the middle of the stack at 5000 K, held it at 3200 K for 4.5 ps, cooled it to 1400 K in 9 ps and then to 100 K, and relaxed it. r²SCAN at 500 eV (PAW, Γ point, dipole correction) then relaxed it for up to 12 steps, towards 0.12 eV/Å. Atoms tagged 0 stayed where the potentials put them, and those tagged 2 moved as one body. The undoped stacks' and crystalline oxides' values were calculated beforehand in the DFT code, with the same PAW files. A threshold shift is the vacuum step of a blank, which is the same stack with a layer of HfO₂, less this stack's. The blank's layer has as many cations as this one. What HSE06 adds to the blank is taken from a blank with eight. No cell was tested for whether bonds still join the silica to the hafnia.", "check_against_measurements": "At this dose the method failed its check. With La, Al and Y, mean shifts from the blank were 0.165 V off, where predicting no shift gives 0.166, though the three came out in the measured order. From the stack with no layer, which wasn't the check's zero, they were 0.05 V off. The measured values were interpolated or scaled from other doses, and the other elements and quantities are unchecked at this one. No measured shift was compared for Ac. No measured shift was compared for Ce.", "limits": "There is no silicon channel, gate metal or fixed charge, and the layer was put at the interface by hand. The potentials have no explicit long-range electrostatics. PET-MAD's energies favour large dipoles more than r²SCAN's do, so it probably exaggerates differences between layers. The slab's free faces can set its gap. The melt's height is fixed by an assumed volume for each oxide, which the added thickness mostly repeats.", "note": "This is one small glass. Its step scatters from glass to glass by 0.6 to 1.2 V, depending on the layer, so only the mean of many is a prediction. A state's shares are as the DFT code divides it among the atoms, and another division would give other shares.", "zero_of_the_shifts": "The blank only adds HfO₂ to HfO₂, which should shift nothing, yet its vacuum step lies 0.21 ± 0.05 V from that of the stack with no layer, for an unknown cause. So the zero of these shifts is unsure by about that much, and those from the blank were mostly more negative than the measured ones.", "threshold_shift_of_all_cells_V": {"mean": -0.385, "standard_error": 0.079, "cells": 124, "mean_from_the_stack_with_no_layer": -0.179}, "r2SCAN": {"vacuum_step_hafnia_less_silica_eV": -0.509, "slab_gap_eV": 1.543, "highest_filled_state_shares": {"O": 0.95, "Si": 0.02, "Hf": 0.01, "Ac": 0.02, "Ce": 0.0}, "lowest_empty_state_shares": {"O": 0.03, "Si": 0.0, "Hf": 0.0, "Ac": 0.0, "Ce": 0.96}, "threshold_shift_V": -0.741, "largest_force_left_eV_per_angstrom": 0.109, "dopants": {"Ac": {"effective_coordination_number": 5.33, "oxygen_bond_angstrom": 2.503, "share_of_its_oxygens_on_Si": 0.56, "share_of_its_oxygens_on_Hf": 0.44}, "Ce": {"effective_coordination_number": 4.36, "oxygen_bond_angstrom": 2.17, "share_of_its_oxygens_on_Si": 0.73, "share_of_its_oxygens_on_Hf": 0.55}}, "Si_O_Si_bridges": 41, "oxygens_on_one_Si": 14, "O_O_bonds": 0}, "structure_from_the_learned_potentials": {"cell_angstrom": [10.5, 10.5, 28.0], "elements": "O O Si O O O O O O Si Si Si Si O O Si O Si O O O Si Si O O Si O O Si O O O O Si O Si Si O O Si O O O O O O O O Si O O O Si O O O O Si Si Si Si O Si Si O O O O O Si O O Hf O O Hf O Hf Hf O O O Hf Hf O O Hf O Hf O Hf O O O Hf O Hf O O O O O Hf O O O O O O O O O O O O O O O O Hf O O Hf Hf O O O Hf O O Hf Hf O O O Hf O O Hf Hf O Hf Hf Hf O O Ac O O O Ce O Ac O Ce", "tags": "11001001010010001110111011101010100111100110100101100101011000010011101021212121212121112222221211111221222211121111211111121122221122221221212211111111111", "positions_angstrom": [[0.328, 4.043, 12.368], [4.592, 8.179, 9.909], [0.344, 5.976, 6.169], [9.718, 9.804, 5.358], [3.892, 3.664, 10.432], [4.152, 6.838, 7.856], [7.251, 0.693, 5.242], [7.855, 5.3, 11.747], [0.529, 8.757, 7.476], [3.307, 1.481, 13.775], [0.458, 9.596, 8.848], [3.5, 6.407, 6.429], [6.083, 1.226, 10.634], [6.832, 5.11, 6.719], [0.654, 3.058, 7.901], [5.507, 4.121, 6.587], [6.731, 0.099, 9.673], [6.017, 0.32, 13.404], [8.066, 5.537, 9.134], [6.113, 8.684, 7.862], [2.055, 1.966, 10.002], [5.283, 3.933, 9.676], [8.208, 6.304, 10.535], [4.323, 5.068, 5.972], [4.38, 10.241, 16.772], [10.255, 8.489, 10.888], [7.71, 3.933, 16.702], [5.189, 3.599, 8.095], [0.64, 2.099, 9.244], [5.562, 2.706, 5.715], [5.263, 9.392, 13.478], [8.28, 10.356, 7.445], [2.674, 10.496, 13.504], [6.818, 10.139, 8.128], [4.544, 0.043, 5.326], [3.282, 2.279, 10.967], [6.69, 1.872, 18.122], [2.881, 2.427, 12.515], [9.532, 9.34, 9.692], [5.759, 1.071, 5.879], [3.595, 9.379, 7.476], [7.068, 7.463, 10.59], [6.742, 0.77, 12.044], [9.48, 6.137, 7.099], [4.433, 1.078, 10.785], [8.721, 3.647, 7.449], [3.735, 7.748, 5.467], [1.274, 8.839, 10.133], [0.486, 8.895, 5.842], [10.031, 2.451, 10.378], [9.715, 6.912, 10.758], [1.92, 6.02, 6.647], [4.563, 8.34, 8.28], [9.699, 2.051, 15.452], [1.916, 9.595, 5.397], [5.536, 5.504, 9.957], [0.292, 7.362, 5.273], [5.512, 6.961, 10.679], [10.06, 2.663, 12.077], [8.717, 0.44, 5.974], [3.476, 9.358, 5.848], [0.119, 4.393, 5.69], [10.071, 3.192, 6.684], [7.914, 4.486, 13.14], [9.642, 1.796, 5.972], [0.574, 0.648, 8.472], [8.714, 5.396, 14.237], [10.25, 8.721, 12.448], [5.856, 1.913, 16.742], [8.234, 5.179, 7.586], [10.481, 1.281, 12.736], [5.866, 0.78, 7.475], [6.645, 5.929, 21.232], [7.029, 0.131, 14.661], [4.896, 7.042, 20.94], [7.016, 5.637, 15.709], [6.643, 4.556, 22.704], [5.029, 4.5, 18.642], [1.397, 3.265, 22.332], [4.024, 7.768, 15.553], [3.147, 4.556, 22.702], [6.451, 0.558, 19.098], [8.396, 8.515, 22.327], [3.278, 1.505, 17.099], [1.398, 9.77, 20.745], [1.451, 0.333, 16.978], [8.364, 4.725, 18.548], [8.182, 1.435, 17.614], [3.144, 5.929, 21.229], [3.145, 9.806, 22.704], [10.146, 0.682, 21.228], [10.146, 4.558, 22.704], [3.146, 2.115, 22.758], [6.646, 7.365, 22.756], [1.269, 9.658, 18.622], [1.397, 4.52, 20.748], [3.341, 6.763, 17.08], [10.212, 5.76, 19.05], [6.337, 2.799, 10.265], [0.094, 7.629, 15.283], [4.818, 6.994, 12.094], [8.394, 4.52, 20.749], [8.396, 3.265, 22.331], [6.69, 9.084, 17.451], [10.146, 2.117, 22.756], [3.145, 7.365, 22.754], [4.896, 1.794, 20.941], [10.146, 7.368, 22.755], [9.915, 3.353, 18.457], [4.956, 1.486, 13.763], [2.239, 7.496, 12.966], [8.394, 9.77, 20.744], [6.617, 4.222, 14.115], [10.198, 0.503, 19.069], [1.791, 8.026, 17.642], [3.132, 0.185, 19.029], [8.395, 7.045, 20.94], [3.151, 5.438, 18.964], [6.669, 5.735, 19.15], [5.64, 8.916, 15.544], [9.94, 8.476, 18.571], [4.058, 2.829, 18.35], [10.331, 1.7, 17.314], [6.645, 0.679, 21.231], [6.817, 7.458, 15.105], [1.426, 5.597, 16.925], [10.145, 9.808, 22.697], [1.397, 8.515, 22.328], [4.895, 9.767, 20.746], [1.397, 1.797, 20.941], [8.46, 9.818, 18.192], [1.273, 4.407, 18.58], [4.897, 4.518, 20.746], [6.646, 2.115, 22.757], [6.646, 9.806, 22.702], [4.896, 8.513, 22.33], [4.343, 7.784, 18.416], [8.395, 1.796, 20.94], [3.145, 0.68, 21.232], [10.422, 7.068, 17.137], [1.395, 7.045, 20.939], [4.935, 9.583, 18.591], [10.145, 5.93, 21.232], [4.897, 3.264, 22.33], [1.613, 2.737, 17.552], [8.539, 6.224, 17.058], [0.366, 6.14, 13.398], [5.113, 5.44, 16.801], [8.513, 3.006, 12.78], [2.899, 2.042, 15.209], [7.61, 2.257, 15.311], [9.458, 10.095, 16.569], [0.249, 10.156, 14.399], [6.724, 3.222, 18.982], [3.453, 8.72, 12.202]]}, "structure_after_r2SCAN": {"cell_angstrom": [10.5, 10.5, 28.0], "elements": "O O Si O O O O O O Si Si Si Si O O Si O Si O O O Si Si O O Si O O Si O O O O Si O Si Si O O Si O O O O O O O O Si O O O Si O O O O Si Si Si Si O Si Si O O O O O Si O O Hf O O Hf O Hf Hf O O O Hf Hf O O Hf O Hf O Hf O O O Hf O Hf O O O O O Hf O O O O O O O O O O O O O O O O Hf O O Hf Hf O O O Hf O O Hf Hf O O O Hf O O Hf Hf O Hf Hf Hf O O Ac O O O Ce O Ac O Ce", "tags": "11001001010010001110111011101010100111100110100101100101011000010011101021212121212121112222221211111221222211121111211111121122221122221221212211111111111", "positions_angstrom": [[0.554, 4.063, 12.244], [4.619, 8.199, 9.908], [0.344, 5.976, 6.169], [9.718, 9.804, 5.358], [3.915, 3.684, 10.385], [4.152, 6.838, 7.856], [7.251, 0.693, 5.242], [7.906, 5.269, 11.69], [0.529, 8.757, 7.476], [3.655, 1.655, 13.796], [0.458, 9.596, 8.848], [3.5, 6.407, 6.429], [6.188, 1.29, 10.603], [6.832, 5.11, 6.719], [0.654, 3.058, 7.901], [5.507, 4.121, 6.587], [6.748, 0.105, 9.661], [6.371, 0.475, 13.354], [8.033, 5.542, 9.116], [6.113, 8.684, 7.862], [2.116, 1.929, 10.016], [5.313, 3.969, 9.66], [8.24, 6.308, 10.51], [4.323, 5.068, 5.972], [4.88, 10.383, 16.706], [10.268, 8.464, 10.851], [8.195, 4.071, 16.639], [5.189, 3.599, 8.095], [0.695, 2.092, 9.239], [5.562, 2.706, 5.715], [5.646, 9.525, 13.41], [8.28, 10.356, 7.445], [3.044, 10.658, 13.596], [6.818, 10.139, 8.128], [4.544, 0.043, 5.326], [3.36, 2.295, 10.958], [7.216, 2.022, 18.058], [3.097, 2.508, 12.526], [9.529, 9.353, 9.686], [5.759, 1.071, 5.879], [3.595, 9.379, 7.476], [7.094, 7.465, 10.607], [6.996, 0.913, 11.949], [9.48, 6.137, 7.099], [4.539, 1.107, 10.801], [8.721, 3.647, 7.449], [3.735, 7.748, 5.467], [1.277, 8.82, 10.091], [0.486, 8.895, 5.842], [10.093, 2.468, 10.357], [9.753, 6.891, 10.642], [1.92, 6.02, 6.647], [4.563, 8.34, 8.28], [10.266, 2.315, 15.427], [1.916, 9.595, 5.397], [5.532, 5.541, 9.94], [0.292, 7.362, 5.273], [5.535, 6.98, 10.682], [10.256, 2.687, 12.039], [8.717, 0.44, 5.974], [3.476, 9.358, 5.848], [0.119, 4.393, 5.69], [10.071, 3.192, 6.684], [8.15, 4.544, 13.102], [9.642, 1.796, 5.972], [0.574, 0.648, 8.472], [9.039, 5.487, 14.09], [10.244, 8.635, 12.413], [6.449, 1.991, 16.64], [8.234, 5.179, 7.586], [10.689, 1.298, 12.674], [5.866, 0.78, 7.475], [7.166, 6.059, 21.164], [7.418, 0.276, 14.564], [5.418, 7.172, 20.873], [7.46, 5.764, 15.674], [7.165, 4.686, 22.636], [5.547, 4.642, 18.585], [1.919, 3.395, 22.264], [4.507, 7.912, 15.489], [3.668, 4.686, 22.635], [6.973, 0.702, 19.026], [8.918, 8.645, 22.26], [3.777, 1.623, 17.061], [1.92, 9.9, 20.678], [1.939, 0.442, 16.912], [8.872, 4.858, 18.481], [8.734, 1.619, 17.61], [3.666, 6.059, 21.162], [3.667, 9.936, 22.636], [10.668, 0.812, 21.16], [10.667, 4.688, 22.637], [3.668, 2.245, 22.691], [7.168, 7.495, 22.689], [1.785, 9.78, 18.551], [1.919, 4.65, 20.68], [3.835, 6.9, 17.022], [10.723, 5.914, 18.993], [6.397, 2.861, 10.22], [0.446, 7.669, 15.245], [4.846, 7.027, 12.107], [8.916, 4.65, 20.681], [8.918, 3.395, 22.264], [7.176, 9.22, 17.383], [10.668, 2.247, 22.688], [3.667, 7.495, 22.687], [5.418, 1.924, 20.874], [10.668, 7.498, 22.688], [10.444, 3.526, 18.36], [5.288, 1.62, 13.687], [2.274, 8.049, 13.082], [8.916, 9.9, 20.676], [6.936, 4.3, 14.165], [10.723, 0.624, 18.997], [2.27, 8.146, 17.551], [3.646, 0.323, 18.964], [8.917, 7.174, 20.873], [3.67, 5.558, 18.903], [7.18, 5.876, 19.081], [6.138, 9.052, 15.484], [10.429, 8.648, 18.427], [4.692, 2.922, 18.237], [10.869, 1.847, 17.265], [7.167, 0.809, 21.164], [7.299, 7.592, 15.041], [1.95, 5.701, 16.861], [10.667, 9.938, 22.63], [1.919, 8.645, 22.26], [5.417, 9.897, 20.679], [1.919, 1.927, 20.873], [8.948, 9.985, 18.106], [1.788, 4.552, 18.534], [5.418, 4.648, 20.678], [7.168, 2.245, 22.69], [7.168, 9.936, 22.635], [5.418, 8.643, 22.262], [4.813, 7.939, 18.359], [8.917, 1.926, 20.872], [3.667, 0.809, 21.164], [10.914, 7.156, 17.105], [1.917, 7.175, 20.872], [5.441, 9.722, 18.529], [10.667, 6.06, 21.164], [5.418, 3.394, 22.262], [2.17, 2.818, 17.661], [9.022, 6.338, 16.998], [0.709, 6.186, 13.329], [5.6, 5.6, 16.753], [8.748, 3.052, 12.788], [3.348, 2.283, 15.222], [8.187, 2.365, 15.267], [9.861, 10.318, 16.445], [0.608, 10.077, 14.298], [7.251, 3.37, 18.92], [3.763, 8.925, 12.305]]}, "run_times": ["melt and quench of 2 cells with the learned potential PET-MAD, 64 runs (155 atoms): 1,849 to 4,348 s each on 4 vCPUs (AMD EPYC, Intel Xeon).", "r²SCAN relaxation, 128 runs (155 atoms): 403 to 8,822 s each on 16 vCPUs (AMD EPYC, Intel Xeon).", "HSE06 single point, 4 runs (155 atoms): 722 to 1,228 s each on 16 vCPUs (AMD EPYC, Intel Xeon)."]}